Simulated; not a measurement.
{"formula": "Ag2MnGeTe4", "space_group": "I-42m", "property": "phonon spectrum", "method": {"name": "harmonic phonons by finite displacements in r²SCAN+rVV10", "program": "The DFT code for the forces and phonopy 4.13 for the dynamical matrices, with our own scripts for the force constants, their interpolation and the sums", "known_error": "In our tests of r²SCAN on magnetic insulators, mostly with a U, the highest optical frequency at Γ, without any longitudinal shift, was typically 1% from the measured one and at worst 35% (17 crystals), and the entropy, which lacks the spins' part, up to 22% too low (4). Those tests had phonopy's usual interpolation, and not this one, which hasn't been tested against measurement. It's least sure for the softest sound waves, which it can make too stiff or too soft, and so for the displacements, above all in layers, chains or molecules."}, "notes": ["The force constants are from frozen waves at 6 distinct wavevectors, on a superlattice that is at least 12 Å across. The softest waves were calculated again with more k-points.", "Its magnetic state has less symmetry than its space group, as has any distortion that comes with it, which can split modes, and where it makes two kinds of one named point, the softer is listed.", "The band gap in r²SCAN+rVV10 is too small for Born charges, so the LO–TO splitting is left out near Γ, and the top of each band of modes may be too low. So may the highest frequency, and any gap between the bands may be too wide or not be real.", "The sums over the modes are given whether or not the crystal survives to each temperature, and leave out anharmonicity, thermal expansion and the spins' part.", "An instability between the calculated wavevectors could be missed, as could a weak one to a uniform strain.", "The Debye temperature is that of a Debye spectrum with the same mean frequency, and can lie far from the usual one, which rests on the sound waves.", "Wavevectors q are in the reciprocal axes of the conventional cell.", "The values leave out spin–orbit coupling.", "The remaining notes are on the crystal's structure and ground state.", "The ground state's band edges weren't searched for again with spin–orbit coupling, so its gap with that may be too wide. The ground state's two gaps alone don't show whether spin–orbit coupling has inverted the bands.", "r²SCAN+rVV10 can choose the wrong magnetic order, or give one to a crystal that really has none."], "caution": "Some of these results are doubtful; see the notes after them.", "values": {"has_imaginary_modes": false, "highest_frequency_cm-1": 227, "optical_frequencies_at_gamma_cm-1": [28, 28, 36, 54, 54, 67, 117, 119, 122, 123, 123, 137, 137, 137, 160, 177, 177, 179, 208, 208, 221], "frequencies_at_zone_boundary_cm-1": {"q = (1/2, 1/2, 0)": [19, 26, 31, 32, 32, 40, 49, 50, 98, 99, 102, 111, 131, 135, 138, 142, 147, 150, 177, 178, 183, 211, 215, 220], "q = (0, 0, 1)": [20, 23, 24, 38, 38, 44, 44, 55, 77, 78, 124, 124, 129, 135, 138, 138, 142, 153, 176, 177, 177, 213, 213, 227], "q = (1/2, 0, 1/2)": [25, 28, 33, 35, 48, 50, 55, 68, 80, 92, 105, 112, 126, 134, 138, 141, 148, 149, 172, 181, 184, 211, 213, 217]}, "dispersion_cm-1": {"(ζ, 0, 0)": {"ζ = 0": [0, 0, 0, 28, 28, 36, 54, 54, 67, 117, 119, 122, 123, 123, 137, 137, 137, 160, 177, 177, 179, 208, 208, 221], "ζ = 1/4*": [19, 21, 33, 34, 37, 45, 51, 53, 70, 108, 115, 117, 124, 128, 138, 140, 140, 157, 175, 181, 181, 210, 211, 217], "ζ = 1/2*": [23, 30, 33, 34, 47, 51, 55, 69, 79, 94, 101, 118, 122, 133, 140, 142, 147, 149, 173, 182, 185, 212, 213, 216], "ζ = 3/4*": [22, 26, 28, 37, 44, 48, 48, 62, 79, 85, 111, 122, 126, 136, 139, 141, 142, 151, 175, 180, 181, 212, 215, 221], "ζ = 1": [20, 23, 24, 38, 38, 44, 44, 55, 77, 78, 124, 124, 129, 135, 138, 138, 142, 153, 176, 177, 177, 213, 213, 227]}, "(ζ, ζ, 0)": {"ζ = 0": [0, 0, 0, 28, 28, 36, 54, 54, 67, 117, 119, 122, 123, 123, 137, 137, 137, 160, 177, 177, 179, 208, 208, 221], "ζ = 1/8*": [13, 15, 28, 30, 36, 37, 51, 53, 69, 111, 117, 119, 125, 127, 137, 137, 140, 158, 177, 178, 180, 209, 210, 219], "ζ = 1/4*": [21, 30, 33, 34, 37, 45, 47, 59, 73, 103, 114, 115, 125, 131, 138, 140, 145, 154, 177, 179, 182, 211, 212, 216], "ζ = 3/8*": [23, 28, 34, 34, 39, 40, 47, 51, 88, 100, 108, 112, 128, 134, 138, 142, 149, 149, 178, 178, 182, 211, 215, 218], "ζ = 1/2": [19, 26, 31, 32, 32, 40, 49, 50, 98, 99, 102, 111, 131, 135, 138, 142, 147, 150, 177, 178, 183, 211, 215, 220]}, "(0, 0, ζ)": {"ζ = 0": [0, 0, 0, 28, 28, 36, 54, 54, 67, 117, 119, 122, 123, 123, 137, 137, 137, 160, 177, 177, 179, 208, 208, 221], "ζ = 1/4*": [10, 10, 21, 29, 30, 34, 53, 53, 65, 112, 122, 124, 124, 124, 137, 137, 138, 159, 177, 177, 179, 209, 209, 222], "ζ = 1/2*": [17, 17, 29, 33, 33, 41, 49, 49, 61, 104, 124, 124, 126, 128, 137, 137, 140, 157, 177, 177, 178, 211, 211, 224], "ζ = 3/4*": [22, 22, 23, 36, 37, 46, 46, 56, 61, 92, 124, 124, 128, 133, 137, 137, 142, 155, 177, 177, 177, 212, 212, 226], "ζ = 1": [20, 23, 24, 38, 38, 44, 44, 55, 77, 78, 124, 124, 129, 135, 138, 138, 142, 153, 176, 177, 177, 213, 213, 227]}}, "density_of_states": {"bin_width_cm-1": 20, "percent_of_modes": [1, 18, 13, 4, 5, 9, 15, 11, 7, 5, 12, 1]}, "mean_frequency_cm-1": 114, "mean_frequency_by_element_cm-1": {"Ag": 83, "Mn": 146, "Ge": 173, "Te": 106}, "debye_temperature_of_the_mean_frequency_K": 218, "widest_gap_cm-1": 23, "branch_groups": [{"branches": 18, "range_cm-1": [0, 160], "kinetic_energy_percent": {"Te": 57, "Ag": 33}}, {"branches": 3, "range_cm-1": [172, 185], "kinetic_energy_percent": {"Mn": 69, "Te": 30}}, {"branches": 3, "range_cm-1": [208, 227], "kinetic_energy_percent": {"Ge": 72, "Te": 26}}], "zero_point_energy_meV_per_atom": 21.1, "vibrational_free_energy_meV_per_atom": {"50 K": 19, "100 K": 11, "200 K": -20, "298 K": -62, "600 K": -234, "1000 K": -523}, "vibrational_entropy_J_per_K_mol_atoms": {"50 K": 10.1, "100 K": 21.2, "200 K": 36.2, "298 K": 45.7, "600 K": 62.8, "1000 K": 75.5}, "isochoric_heat_capacity_J_per_K_mol_atoms": {"50 K": 12.3, "100 K": 19.4, "200 K": 23.3, "298 K": 24.2, "600 K": 24.7, "1000 K": 24.9}, "isochoric_specific_heat_at_298_K_J_per_g_K": 0.226, "mean_on_site_force_constant_N_per_m": {"Ag": 58, "Mn": 79, "Ge": 148, "Te": 108}, "rms_displacement_along_one_axis_at_298_K_Å": {"Ag": 0.192, "Mn": 0.15, "Ge": 0.122, "Te": 0.143}, "rms_displacement_along_one_axis_at_0_K_Å": {"Ag": 0.055, "Mn": 0.055, "Ge": 0.045, "Te": 0.044}, "rms_displacement_by_axis_at_298_K_Å": {"Ag": {"c": 0.187, "perpendicular to c": 0.195}, "Mn": {"c": 0.166, "perpendicular to c": 0.142}, "Ge": {"c": 0.119, "perpendicular to c": 0.123}, "Te": {"c": 0.135, "perpendicular to c": 0.146}}}, "structure": {"cell": {"a": 6.229, "c": 12.689}, "sites": [["Ag", "4d", 0, 0.5, 0.25], ["Mn", "2a", 0, 0, 0], ["Ge", "2b", 0, 0, 0.5], ["Te", "8i", 0.241, 0.241, 0.3794]], "relaxed_in": "r²SCAN+rVV10", "starting_structure": "a calculated one from the Materials Project"}, "ground_state": {"method": "r²SCAN+rVV10", "program": "dft", "energy_above_hull_meV_per_atom": 39, "magnetic_order": "antiferromagnetic"}, "notes_on_the_results": {"notes": ["For the interpolation, each force constant is shared among its pair's periodic images, with weights that fall as the seventh power of their distance, and the shares are then adjusted to meet Born and Huang's conditions of rotational invariance and zero stress. That leaves the modes at the superlattice's own wavevectors as they were calculated.", "With so small a gap the electrons are smeared by 0.15 eV, as a metal's are, which can put some of them across it.", "The zone's boundary is listed only where a wave doubles the cell. The softest mode there has 55% of its kinetic energy on Ag and 45% on Te, and moves the atoms mostly perpendicular to c. Ag moves furthest.", "The forces are those of its calculated antiferromagnetic order at 0 K.", "The dispersion's lines are in the reciprocal axes of the conventional cell, and run from Γ up to the wave that doubles the primitive cell. A point with * is interpolated, which is least sure for the lowest branches, and can make a real mode imaginary, or an imaginary one real. The moments make some equivalent directions unlike. Each line is only one of those, and its indices don't say which. Without the LO–TO splitting, its longitudinal modes may be too low at ζ = 0, and any interpolated point is less sure.", "The remaining notes are on the crystal's structure and ground state.", "Calculated moments can open a gap as narrow as this crystal's in one that is really a metal, as r²SCAN's do in TaSe₂, though a real gap may also be wider."]}, "run_times": {"this_property": ["r²SCAN+rVV10 single point, 153 runs (spin-polarised): from 85 s (16 atoms, 300 k-points) to 5.6 min (32 atoms, 96 k-points) on 16 vCPUs (AMD EPYC), summing to 8.8 h.", "phonopy, phonon spectrum and thermal properties from given force constants (8 atoms): 2 s on 4 vCPUs (AMD EPYC).", "phonopy, phonon spectrum and thermal properties from given force constants (8 atoms): 1 s on 1 vCPU (Intel Xeon).", "phonopy, phonon density of states from given force constants (8 atoms): 1 s on 1 vCPU (Intel Xeon).", "phonopy, phonon dispersion from given force constants (8 atoms): 1 s on 1 vCPU (Intel Xeon).", "Together these used 141 vCPU-hours."]}}